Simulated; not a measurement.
{"formula": "Ca6Zn2Ga", "space_group": "Immm", "property": "relaxed structure and formation energy", "method": {"name": "r²SCAN", "program": "dft", "known_error": "On alloys and other crystals with few anions or none in our tests, it missed measured formation enthalpies by 0.05 eV per atom and volumes by 1.5% on average. Its competing phases and elements may have used any of our builds. Put on one zero, their energies agreed within 0.13 meV per atom in nine of ten, but about one magnetic run in fifty ended in another state."}, "notes": ["A learned potential took the relaxation's first steps, and DFT finished it. No distortion of lower symmetry was looked for, except any that an order of spins or orbitals brings, so the crystal may be unstable against one.", "The hull is built from a list of measured and predicted phases of these elements, in the same method. Most of those were relaxed by a learned potential and then loosely by DFT, which in a few left the potential's cell as it was.", "The states at the Fermi level are averaged over about 0.1 eV.", "A label such as Ca1 counts that element's sites, in the structure's order.", "The formation energy is relative to fcc Ca, hcp Zn and α-Ga.", "Our list of phases has no other structure of this formula, so none was compared.", "r²SCAN can give a metal moments that are too large, or that the real one lacks, and can choose the wrong order."], "caution": "Some of these results are doubtful; see the notes after them.", "values": {"formation_energy_eV_per_atom": -0.221, "energy_above_hull_meV_per_atom": 35, "cohesive_energy_eV_per_atom": 2.25, "band_gap_eV": 0.0, "states_at_fermi_level_per_eV_per_atom": 0.56, "unenhanced_sommerfeld_coefficient_mJ_per_K2_per_mol_of_atoms": 1.31, "density_g_per_cm3": 2.68, "volume_Å3_per_atom": 30.4, "magnetic_order": "ferromagnetic", "kind_of_order_is_decided_in_this_method": false, "net_moment_μB_per_formula_unit": 0.08, "dimensions_of_bonding": 3, "is_polar": false, "nearest_neighbours_Å": {"Zn–Zn": 2.51, "Ca–Zn": 3.04, "Ca–Ga": 3.25}, "neighbours": {"Ca1": "2 Zn at 3.10 and 3.54 Å, 2 Ga at 3.27 and 3.28 Å and 9 Ca at 3.67 to 3.91 Å", "Ca2": "3 Zn (1 at 3.04 and 2 at 3.13 Å), 1 Ga at 3.48 Å and 10 Ca at 3.52 to 4.01 Å", "Ca3": "3 Zn (2 at 3.16 and 1 at 3.18 Å), 1 Ga at 3.25 Å and 9 Ca at 3.61 to 4.01 Å", "Zn1": "8 Ca (2 at 3.10, 4 at 3.13 and 2 at 3.18 Å)", "Zn2": "1 Zn at 2.51 Å and 8 Ca (2 at 3.04, 4 at 3.16 and 2 at 3.54 Å)", "Ga1": "8 Ca (4 at 3.27 and 4 at 3.48 Å)", "Ga2": "8 Ca (4 at 3.25 and 4 at 3.28 Å)"}, "shortest_distances_of_other_pairs_Å": {"Zn–Ga": 3.47}, "lowest_mixture_of_other_formulas": [{"formula": "Ca5Zn3", "space_group": "I4/mcm", "share_of_atoms": 0.485, "formation_energy_eV_per_atom": -0.191, "structure_is_from": "the Materials Project"}, {"formula": "Ca28Ga11", "space_group": "Imm2", "share_of_atoms": 0.394, "formation_energy_eV_per_atom": -0.362, "structure_is_from": "the Materials Project"}, {"formula": "Ca2Zn", "space_group": "I4/mmm", "share_of_atoms": 0.121, "formation_energy_eV_per_atom": -0.171, "structure_is_by_analogy": true}], "energy_above_that_mixture_meV_per_atom": 35}, "structure": {"cell": {"a": 9.95, "b": 10.315, "c": 10.661}, "sites": [["Ca", "8l", 0, 0.3152, 0.2506], ["Ca", "8m", 0.1981, 0, 0.1649], ["Ca", "8n", 0.272, 0.325, 0], ["Zn", "4g", 0, 0.1632, 0], ["Zn", "4i", 0, 0, 0.3821], ["Ga", "2b", 0, 0.5, 0.5], ["Ga", "2d", 0.5, 0, 0.5]], "relaxed_in": "r²SCAN", "before_relaxation": {"source": "a calculated one from the Alexandria database", "space_group": "Immm", "cell": {"a": 9.997, "b": 10.34, "c": 10.636}, "sites": [["Ca", "8l", 0, 0.3101, 0.2497], ["Ca", "8m", 0.2076, 0, 0.1686], ["Ca", "8n", 0.2685, 0.3229, 0], ["Zn", "4g", 0, 0.15, 0], ["Zn", "4i", 0, 0, 0.3793], ["Ga", "2b", 0, 0.5, 0.5], ["Ga", "2d", 0.5, 0, 0.5]]}}, "notes_on_the_results": {"notes": ["The magnetic order is undecided, since no order with opposed spins was tried."]}, "run_times": {"relaxation_and_ground_state": ["The learned potential PET-MAD, first guess at the structure, which DFT may not use (18 atoms): 13 s on 4 vCPUs (AMD EPYC).", "r²SCAN single point, 2 runs (18 atoms): 24 s (72 k-points, light settings) and 91 s (3×3×3 k-mesh, spin-polarised) on 4 vCPUs (Intel Xeon).", "r²SCAN single point, 4 runs (18 atoms): from 11 s (192 k-points) to 1.8 min (192 k-points, spin-polarised) on 16 vCPUs, summing to 3.2 min.", "r²SCAN relaxation, 2 runs (18 atoms, 72 k-points): 12 s (5 steps) and 80 s (spin-polarised, 7 steps) on 16 vCPUs (AMD EPYC).", "r²SCAN single point with band energies (18 atoms, 192 k-points, bands at 107 k-points, spin-polarised): 95 s on 16 vCPUs (AMD EPYC).", "Together these used 1.8 vCPU-hours."]}}